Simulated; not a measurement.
{"formula": "Cu2InAlS4", "space_group": "I-4", "property": "point defect", "of": {"defect": "In vacancy"}, "method": {"name": "HSE06 supercell at one k-point, with the atoms held where r²SCAN left them after a search in PBEsol, and corrected for its size", "program": "VASP 6.6.1, with our DFT code for the band gap and the permittivities, and pydefect 0.10.1 for the correction"}, "notes": ["Charges from +1 to −3 were calculated, in a supercell of 48 atoms whose images lie 10.1 Å apart. There, at one mean-value k-point, away from Γ, VASP relaxed 25 defect structures with PBEsol, and then, with r²SCAN, the best at each charge that the defect held. A relaxation stops, often at its first step in the second functional, once it is predicted to gain under 4 meV more in the first or 8 meV in the second, and that gain is counted. One that runs out of steps may have up to 50 meV left. The size correction (after Kumagai and Oba) uses a static permittivity of 9.2 to 9.7 by axis.", "VASP then ran HSE06 on six of the defect's structures and on the perfect cell, with the atoms held. Those are the states that were stable in r²SCAN or might become so, and the hybrid hasn't tested any other charge. The valence-band top is the perfect cell's highest level, moved by r²SCAN's step from its k-point to the true top, and the gap of 2.1 eV is HSE06's by our DFT code.", "At a charge of −1 or above, the vacancy's holes can bond the anions around it in many ways. So further starting structures brought those anions together, or moved one towards the empty site. The most promising new structures, if any, were also relaxed in r²SCAN, and count where it finds them clearly lower. A still lower one isn't ruled out.", "Each charge's spin was chosen at a k-point that splits degenerate levels, and in PBEsol unless another came close there, so a higher one may be the true one. Only the nearest neighbours are listed, so longer bonds may be left out.", "The remaining notes are on the crystal's structure and ground state.", "r²SCAN puts Cu's and Ag's filled d levels too high, so such a compound's gap is typically 0.6 to 1.1 eV too narrow, and can close."], "caution": "Some of these results are doubtful; see the notes after them.", "structure": {"cell": {"a": 5.406, "c": 10.805}, "sites": [["Cu", "2a", 0, 0, 0], ["Cu", "2c", 0, 0.5, 0.25], ["In", "2b", 0, 0, 0.5], ["Al", "2d", 0, 0.5, 0.75], ["S", "8g", 0.2319, 0.2399, 0.8674]], "relaxed_in": "r²SCAN", "starting_structure": "a calculated one from the Materials Project"}, "values": {"host_band_gap_eV": 2.06, "stable_charges": [0, -1, -2, -3], "further_charges_may_be_stable": true, "transition_levels": [{"charges": "0/-1", "above_valence_band_eV": null, "below_conduction_band_eV": null}, {"charges": "-1/-2", "above_valence_band_eV": 1.0, "below_conduction_band_eV": 1.06}, {"charges": "-2/-3", "above_valence_band_eV": 1.43, "below_conduction_band_eV": 0.64}]}, "ground_state": {"method": "r²SCAN", "program": "our DFT code", "energy_above_hull_meV_per_atom": 5, "magnetic_order": "none"}, "notes_on_the_results": {"notes": ["A carrier that is widely spread in r²SCAN isn't shown to be localised in the hybrid. In so small a cell its exchange with itself and the size correction then make its level too deep, so that isn't settled. In our tests such acceptors came out 0.15 to 0.35 eV deeper than measured.", "As the Fermi level rises through the gap, the defect's charge goes from 0 to −1, then −2, then −3. (0/−1) isn't settled, and came out 0.44 eV above the valence-band top and 1.62 eV below the conduction-band bottom. (−1/−2) lies 1.00 eV above the valence-band top and 1.06 eV below the conduction-band bottom. (−2/−3) lies 1.43 eV above the valence-band top and 0.64 eV below the conduction-band bottom. No positive state was found to be stable in the gap.", "Counting from the valence-band top, the study from r²SCAN's energies, in the same gap, has (0/−1) not settled; (−1/−2) at 1.42 eV; (−2/−3) at 1.89 eV. Not all of that study's levels are settled.", "At a charge of −3, its 4 nearest S (at first 2.48 Å away) move about 0.15 Å inwards. At a charge of −2, with one unpaired electron and 56% of the atoms' spin on two S and three Cu, its 4 nearest S (at first 2.48 Å away) move about 0.15 Å inwards. At a charge of −1, with two unpaired electrons, its 4 nearest S (at first 2.48 Å away) move about 0.1 Å inwards. At a charge of 0, with one unpaired electron and 70% of the atoms' spin on two S and three Cu, one S atom nearby moves 1.0 Å towards the site, and then has 1 S at 2.17 Å, 1 Cu at 2.29 Å and 1 Al at 2.33 Å, while one other S atom moves 0.9 Å towards the site.", "The study in r²SCAN has these doubts, which the hybrid hasn't tested. With the Fermi level at the conduction-band bottom, Cu on In's site and a distant vacancy of Cu together cost 1.7 eV less, so there this vacancy may turn into such a pair."], "on_the_method": {"known_error": "This sort of defect wasn't checked systematically, but donors' levels deeper than 0.1 eV were 0.3 eV from measured ones on average, and anion vacancies' 0.5 eV."}}, "run_times": {"this_property": ["Our DFT code, r²SCAN single point (8 atoms, 75 k-points): 6 s on 4 vCPUs (Intel Xeon 6975P-C).", "Our DFT code, HSE06 single point (8 atoms, 5×5×5 k-mesh): 42 s on 16 vCPUs (AMD EPYC).", "Our DFT code, r²SCAN single point with band energies (8 atoms, 128 k-points, bands at 4 k-points): 8 s on 4 vCPUs (AMD EPYC).", "Our DFT code, r²SCAN DFPT Γ-point phonons, permittivity and Born charges with their ground state (8 atoms, 128 k-points, further k-points of its own for the field's response): 32 s on 16 vCPUs (AMD EPYC 9R45).", "pydefect, finite-size charge corrections, 33 runs: 2 to 4 s each on 4 vCPUs, summing to 76 s.", "Its runs, timed or not, include those on the perfect crystal, and the semilocal search for the defect's structures."]}}